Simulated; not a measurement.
{"formula": "Li4AlIrO6", "space_group": "C2", "property": "a calculation that gave no result", "of": {"calculation": "magnetocrystalline anisotropy", "settings": {"functional": "r2SCAN", "self-consistent": false}}, "method": {"name": "magnetocrystalline anisotropy, for the crystal as relaxed in r²SCAN", "program": "dft"}, "notes": ["The remaining notes are on the crystal's structure and ground state.", "Without a U, r²SCAN can turn an insulating oxide or halide with moments into a metal.", "The magnetic orders were compared without spin–orbit coupling, which is strong on Ir, and can change which is lowest.", "r²SCAN can give a metal moments that are too large, or that the real one lacks, and can choose the wrong order."], "caution": "The crystal's structure or ground state is in some doubt; see the notes after the results.", "structure": {"cell": {"a": 5.012, "b": 8.692, "c": 5.037, "beta": 109.6}, "sites": [["Li", "2a", 0, 0, 0], ["Li", "2a", 0, 0.321, 0], ["Li", "2a", 0, 0.6581, 0], ["Li", "2b", 0, 0.1586, 0.5], ["Al", "2b", 0, 0.4932, 0.5], ["Ir", "2b", 0, 0.8262, 0.5], ["O", "4c", 0.221, 0.6544, 0.7291], ["O", "4c", 0.2385, 0.4847, 0.275], ["O", "4c", 0.2473, 0.3394, 0.7246]], "relaxed_in": "r²SCAN", "starting_structure": "a calculated one from the Open Quantum Materials Database"}, "ground_state": {"method": "r²SCAN", "program": "dft", "energy_above_hull_meV_per_atom": 18, "magnetic_order": "ferromagnetic", "kind_of_order_is_decided_in_this_method": false}, "notes_on_the_results": {"notes": ["The anisotropy is not settled, since the spins' response to spin–orbit coupling could not be solved.", "The remaining notes are on the crystal's structure and ground state.", "The magnetic order is undecided, since the lowest states are too close to rank with confidence.", "Spin–orbit coupling takes the ground state's density of states at the Fermi level from 0.11 to 0.17 per eV per atom.", "By the formula's charges, its Ir has four 5d electrons, and in an octahedron spin–orbit coupling usually leaves such an ion with no moment (J = 0). So the real crystal may well have no moments on Ir, and no order of them. In our tests K₂OsBr₆ and Ba₂YIrO₆ kept their moments even with the coupling, though both are really non-magnetic (Warzanowski et al., doi:10.1103/PhysRevB.108.125120, 2023; and Hammerath et al., arXiv:1707.06027, 2017)."]}, "run_times": {"this_calculation": ["r²SCAN single point with force-theorem magnetic anisotropy, stopped by an error (12 atoms, 448 k-points, spin-polarised): 68 s on 16 vCPUs (Intel Xeon)."]}}